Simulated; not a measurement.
{"formula": "SrMnGe2O6", "space_group": "C2/c", "property": "electric field gradients and quadrupole couplings", "method": {"name": "r²SCAN+U (U = 1.7 eV on Mn)", "program": "dft", "known_error": "In our tests on 74 crystals, none a known magnet or with a U, 83 quadrupole couplings lay typically 10% from the measured ones, but small ones can be far off, and in four salts with nearly degenerate d orbitals Fe's Mössbauer splittings were mostly 1.6 to 3 times too large."}, "notes": ["The gradients are for atoms at rest. Vzz is the tensor's principal value of largest size. A coupling is the size of eQVzz/h, for the isotope's tabulated quadrupole moment Q (Stone, IAEA, INDC(NDS)-0833, 2021). A site's number counts its element's sites in the structure's order.", "The gradients are those of the magnetic state, whose order, uneven filling of the orbitals or slight distortion can give a site a gradient or an asymmetry that the structure's symmetry forbids. Where it makes a site's atoms differ, the largest is given. An NQR line leaves out the hyperfine field of that order, which would split it.", "The remaining notes are on the crystal's structure and ground state.", "In our tests on oxides of divalent Mn or Ni, the gap in r²SCAN with a U was mostly too narrow, by up to 1.8 eV.", "r²SCAN+U can choose the wrong magnetic order, or give one to a crystal that really has none."], "caution": "Some of these results are doubtful; see the notes after them.", "values": {"sites": {"Sr": {"Vzz_1e21_V_per_m2": 7.02, "asymmetry": 0.24, "isotope": "87Sr", "quadrupole_coupling_size_MHz": 51.8, "highest_NQR_line_MHz": 8.59}, "Mn": {"Vzz_1e21_V_per_m2": 1.28, "asymmetry": 0.92, "Vzz_axis": "at 48° to its shortest bond (to O)", "isotope": "55Mn", "quadrupole_coupling_size_MHz": 10.2, "highest_NQR_line_MHz": 2.74}, "Ge": {"Vzz_1e21_V_per_m2": -11.6, "asymmetry": 0.62, "isotope": "73Ge", "quadrupole_coupling_size_MHz": 55.2, "highest_NQR_line_MHz": 8.91}, "O1": {"Vzz_1e21_V_per_m2": 9.86, "asymmetry": 0.18, "isotope": "17O", "quadrupole_coupling_size_MHz": 6.1, "highest_NQR_line_MHz": 1.82}, "O2": {"Vzz_1e21_V_per_m2": 10.6, "asymmetry": 0.08, "isotope": "17O", "quadrupole_coupling_size_MHz": 6.54, "highest_NQR_line_MHz": 1.96}, "O3": {"Vzz_1e21_V_per_m2": 10.5, "asymmetry": 0.5, "isotope": "17O", "quadrupole_coupling_size_MHz": 6.5, "highest_NQR_line_MHz": 1.87}}}, "structure": {"cell": {"a": 10.395, "b": 9.42, "c": 5.529, "beta": 104.74}, "sites": [["Sr", "4e", 0, 0.1914, 0.25], ["Mn", "4e", 0, 0.5936, 0.25], ["Ge", "8f", 0.2178, 0.0953, 0.7812], ["O", "8f", 0.1108, 0.413, 0.1392], ["O", "8f", 0.142, 0.2544, 0.6823], ["O", "8f", 0.1465, 0.0219, 0.0181]], "relaxed_in": "r²SCAN+U (U = 1.7 eV on Mn)", "starting_structure": "a calculated one from the Materials Project"}, "ground_state": {"method": "r²SCAN+U", "program": "dft", "energy_above_hull_meV_per_atom": 0, "magnetic_order": "antiferromagnetic"}, "notes_on_the_results": {"notes": ["By Löwdin's projections, Mn's d orbitals hold 5.21 electrons, and dxy + dx²−y² − (dxz + dyz)/2 − dz² is +0.01, with z along the axis of Vzz. These counts move charge from anions to cations, so they compare only between sites with like neighbours, and to about 0.03 electron. A positive imbalance makes Vzz more positive, but uneven p orbitals, which aren't counted, often outweigh it.", "Where the asymmetry is near 1, Vzz's sign and axis say little."]}, "run_times": {"this_property": ["r²SCAN+U single point with electric field gradients (40 atoms, 72 k-points, spin-polarised): 32 s on 16 vCPUs (AMD EPYC).", "r²SCAN+U single point (40 atoms, 72 k-points, spin-polarised): 67 s on 16 vCPUs (AMD EPYC).", "Together these used 26 vCPU-minutes."]}}